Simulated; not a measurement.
{"title": "Selective deposition: Ru(EtCp)₂ [bis(ethylcyclopentadienyl)ruthenium] on a layer of the inhibitor Si(nPr)(OMe)₃ [trimethoxy(propyl)silane] on bare Ru(0001)", "layer": {"each_molecule_binds_by": "Si(nPr)(OMe)₃ → SiC₆H₁₅O₃* + ½ H₂", "molecules_in_the_full_cell": 3, "molecules_per_nm2": 1.9, "note": "The layer is taken as given here, whether or not it would form and last at a process's temperature."}, "notation": "A star marks what is bound to the surface, and an inhibitor's group is written as its formula in square brackets.", "series": [{"series": "Selective deposition: Ru(EtCp)₂ [bis(ethylcyclopentadienyl)ruthenium] on a layer of Si(nPr)(OMe)₃ [trimethoxy(propyl)silane] on each surface", "what_changes": "the surface"}, {"series": "Selective deposition: each precursor on a layer of Si(nPr)(OMe)₃ [trimethoxy(propyl)silane] on bare Ru(0001)", "what_changes": "the precursor"}, {"series": "Selective deposition: Ru(EtCp)₂ [bis(ethylcyclopentadienyl)ruthenium] on a layer of each inhibitor on bare Ru(0001)", "what_changes": "the inhibitor"}], "method": {"slab": "The slab was cut from the bulk crystal, with 4 atomic layers. The lowest 2 are held at the bulk's places. Its pattern was then repeated in a wider cell. Learned potentials proposed the layer's packing. For this record DFT relaxed all but the 50 held atoms of the slab's 175 (Ru₁₀₀Si₃C₁₈H₄₅O₉), in a periodic cell of 13.49 by 13.49 Å at 120° (1.57 nm²) that is 30 Å high. Those atoms and that height are the full layer's.", "dft": "Plane-wave PAW DFT, with a cutoff of 540 eV (around which the plane waves fade out), a 2×2 mesh of k-points shifted from Γ by 0.5 and 0.5 of a step, Gaussian smearing of 0.2 eV and a dipole correction. Each gas is one molecule in a box, at the same cutoff. Structures were converged on r²SCAN+rVV10's own forces, to 0.05 eV/Å, or at worst 0.1, unless a doubt says otherwise, by our optimiser, in which a learned potential only chooses the next point. Each energy is then a single point with a search for lower electronic states, magnetic ones included. The values in optB88-vdW and rev-vdW-DF2 are such single points on r²SCAN+rVV10's structures, and not those methods' own minima or saddles.", "search": "The structures were proposed by the potential PET-MAD (PET-MAD-S 1.6, learned from r²SCAN without spin), with D3(BJ) added. For binding, the whole precursor was dropped on the layer from up to 30 starts, and the lowest were briefly annealed with the layer. A reaction's own start counts as bound too, unless the potential's way in to it has a hump that would hinder it. A lower start behind such a hump is noted, or listed as a reaction if it binds by over 1.8 eV. Each search's energies count from the lowest, in DFT, of a few forms of the layer alone, among them any lower one that it had itself made. These reactions were searched, unless a note says otherwise: the sort that is fastest on the clean face and up to two others, at the roomiest places that the layer leaves, and the likeliest of a few sorts of attack on the inhibitor. For each, the precursor was lowered into the layer from up to 30 starts, held with its bonds half made, and annealed. The lowest structures were climbed to saddles, or scanned along those bonds. Where the top was low, the precursor was also drawn back out by stages, to look for a higher point on its way in. DFT then converged the best path's top and its products, but didn't follow the path between them. A saddle has a negative curvature in DFT along the reacting bonds, and may have soft unstable motions besides. Where none was reached, the top is a structure that springs held, without the springs' energy, which can lie above or below the true saddle. Where the way in has a top too, the values are for the one whose free energy at 500 K is estimated to be higher, and each rate takes whichever is higher by its own method and temperature. A second learned potential also annealed some of the best structures, and its structure is used where DFT found that clearly lower. A lower pose or path, or another reaction altogether, may exist.", "states": "All of these are r²SCAN+rVV10's, unless a key names another method. An atom's number is its place in the cell, and a bonded neighbour is any atom within about 1.3 times the sum of the covalent radii, which at a saddle can be a mere contact. Energies count from the surface before the step, with any arriving gas far away. Atoms' moments are Hirshfeld's. The dipole is the whole cell's, and is positive where its positive end is on top. The room above a site is the mean distance to the inhibitors' nearest heavy atom from points 1.5, 3 and 4.5 Å above it, each counted up to 6 Å. Positions are those of the precursor and the atoms that hold it, with the vacuum along +z.", "rates": "Rates are by transition-state theory, from each named method's energies on r²SCAN+rVV10's structures, with a value for each temperature. The spread is the range of the methods' logarithms. rev-vdW-DF2 and optB88-vdW are close kin, so their agreement shows little. Gases are ideal, with their translation, rigid rotation, symmetry number and spin. Estimated vibrations come from a rule of ours, which turns a gas's rigid motions into soft vibrations and is fitted to calculated ones, so their prefactors are only typical ones. On 919 calculated states, most of them outside that fit, it misses the free energy's thermal part by 12% on average (about 13-fold in a rate at 280 °C), and by far more with bulky ligands, so it's shifted to match a like calculated state where there is one. For a bulky precursor that is bonded or reacting on an insulator's layer, that shift instead comes from fits of ours to how tightly its structure is held, made on about 4,000 calculated states. With each face left out in turn, they miss those states' thermal part by 5% on average (about threefold in a rate at 250 °C). They're less sure in the most crowded states, and at a top that is no saddle. On a conductor's layer the same fits are used, and are less sure, since they were made on insulators. They're corrected there by half of their mean miss on the clean face, for that precursor or else for others. Every site is taken to cover 0.2 nm², to match the calculated one, to ignore its neighbours and to trap each molecule that strikes it while it's empty. Desorption follows from that by detailed balance. “At once” marks a constant over kT/h, about 10¹³ s⁻¹, where this theory fails and no spread is given. A reaction's rate is how fast an unreacted site is converted for good, if that were its only reaction. A product can fall back until its by-product leaves, or until a further step uses it up, which is assumed to take a second. Only the time that a site spends unreacted is counted, so a rate can exceed that step's. An H atom that splits off an arriving molecule on a metal is assumed not to return. The rate includes the wait for a molecule, so it can't exceed the collisions, and methods that all reach that limit may still differ on the barrier. Tunnelling, other conformers and a weakly bound molecule's free gliding are left out, so the spread isn't the whole error. These are single steps on an ideal face, and not rates of growth."}, "known_errors": ["This method's transition states missed our check against measurements: r²SCAN+rVV10 put 18 of 19, mostly of small molecules on silicon and metals, lower against the gas than experiments do, and was off by 0.38 eV on average (76% of their mean size, or 3.7 decades in a rate at 250 °C), and rev-vdW-DF2 by 0.30 eV (59%). A second check judged r²SCAN+rVV10's mean errors by pass marks that we fixed beforehand. Its measurements are mostly of small molecules, and its desorptions mostly of weakly bound ones, near 200 K. The 55 free-energy barriers to desorption from metals were 22% off, mostly too high, which passes, but is no better than guessing one value for all (rev-vdW-DF2 was 30% off, mostly too low, and misses). Without Au and Ag r²SCAN+rVV10's error is 32%, which would miss. The 31 on bare oxides and graphite were 18% off, which passes (rev-vdW-DF2 was 29% off, and misses). The 20 prefactors of desorption were 1.5 decades off, mostly too high, which only just passes, but is no better than guessing one value for all. The 16 free-energy barriers to a first reaction on metals were 26% off, mostly too low, which misses (rev-vdW-DF2 was 26% off, mostly too low, and misses). The 14 free-energy barriers to a layer's decomposition on metals were 51% off, mostly too high, which misses, and is no better than guessing one value for all (rev-vdW-DF2 was 50% off, and misses). The worst was four times too high, in a perfect layer that left its fragments no free site, and 3 more layers gave no value. The 10 chances that a precursor reacts at a collision were 4.2 decades off, too high in 8, which misses, and is no better than guessing one value for all (rev-vdW-DF2 was 4.0 decades off, too high in 8, and misses). About half of those references are our estimates from the dose that saturates a face, whereas the calculation is for its best site. The 12 chances that H₂ or CH₄ reacts at a collision with a metal were 1.6 decades off, too high in 12, which passes (rev-vdW-DF2 was 1.0 decades off, too high in 10, and passes). The 43 full layers' densities were 27% off, which misses. On metals the outcome was right for 42 of 43 molecules that react on heating, and 18 of 27 that leave whole, which misses. Another 5 of its slowest cases hadn't ended. No rate was checked for a precursor of Mo, Ru or Hf, on a native oxide, or for any precursor on a layer.", "The layer is one packing in a small periodic cell, on an ideal slab, and a missing molecule repeats in every cell. A real layer has a range of gaps, and boundaries and dirt, and can spread aside to make room. A co-reactant can also change it, as by hydrolysing a silane's remaining ligands. So these numbers don't say whether a real film grows. No barrier in a layer has been checked against a measurement.", "Forty cases on layers were searched again, from another seed and with twice the effort. In r²SCAN+rVV10, 76 bound states moved by 0.06 eV on average (5% of the binding), and three were lower by 0.2 to 0.9 eV. 126 reactions' tops moved by 0.15 eV (13% of their mean distance from the gas's level): 12 were lower by 0.2 to 1.3 eV, and 14 higher by 0.2 to 1.0. So the fastest rate at 250 °C moved over a hundredfold on 17 of 75 faces. Both searches share their potentials and their rules for sites, and can miss the same path.", "Outside the rates, energies are electronic ones, extrapolated to no smearing, with no zero-point, thermal or entropy terms and no spin–orbit coupling. They hold for this slab and coverage, and the slab's size wasn't varied for this case.", "These are calculated steps on ideal slabs, and no forecast of whether or where a film grows, even where the methods agree. A rule that we built on such steps called 22 of 50 published cases of selective deposition rightly (44%), where always saying “no selectivity” gets 25."], "on_the_full_layer": {"the_layer_alone": {"room_above_the_roomiest_site_Å": 2.7, "work_function_eV": 2.79, "dipole_e_Å": 2.05}, "binding": {"value": {"quantity": "adsorption energy of the whole precursor, which is negative where it binds", "eV": {"r²SCAN+rVV10": -0.86, "optB88-vdW": -1.08, "rev-vdW-DF2": -0.75}, "agreement": "The slab's 3 methods with dispersion agree on the sign, and span 0.33 eV, or 38% of r²SCAN+rVV10's value."}, "held_by": "no bond or hydrogen bond, going by distances", "shortest_distances_Å": {"its H to an inhibitor's O": 2.28}, "height_of_its_Ru_above_the_undisturbed_layer's_highest_heavy_atom_Å": 2.0, "bader_charge_of_the_bound_molecule_e": 0.0}, "reactions": [{"sort": "scission of one of its C–H bonds", "equation": "Ru(EtCp)₂ → C₁₄H₁₇Ru* + H*, by C–H scission", "outcome": "DFT converged a saddle. On the way in between the inhibitors, the potential found no hump that lay above both its own top of the reaction and a level 1.1 eV under the gas.", "doubts": ["Some of these results are doubtful; see the notes after them."], "values": [{"quantity": "energy of the saddle, from the layer and the gas apart", "eV": {"r²SCAN+rVV10": 1.05, "optB88-vdW": 1.27, "rev-vdW-DF2": 1.37}, "agreement": "The slab's 3 methods with dispersion agree on the sign, and span 0.32 eV, or 30% of r²SCAN+rVV10's value."}, {"quantity": "barrier, from the bound precursor to the saddle", "eV": {"r²SCAN+rVV10": 1.9, "optB88-vdW": 2.35, "rev-vdW-DF2": 2.12}, "agreement": "The slab's 3 methods with dispersion span 0.45 eV, or 24% of r²SCAN+rVV10's value."}, {"quantity": "that top less the same reaction's on the clean face, each from its own reactants apart, in its own cell and at its own best site, which needn't be the same one", "eV": {"r²SCAN+rVV10": 3.99, "optB88-vdW": 3.67, "rev-vdW-DF2": 3.89}, "agreement": "The slab's 3 methods with dispersion agree on the sign, and span 0.32 eV, or 8% of r²SCAN+rVV10's value."}, {"quantity": "reaction energy with all the products on the surface, from the layer and the gas apart", "eV": {"r²SCAN+rVV10": -0.17, "optB88-vdW": 0.04, "rev-vdW-DF2": 0.21}, "agreement": "The slab's 3 methods with dispersion disagree on the sign, and span 0.38 eV, or 224% of r²SCAN+rVV10's value."}], "states": [{"state": "the reaction's top", "energy_eV": 1.05, "lengths_Å": {"C180–H187": 1.52, "H187–Ru86": 2.93, "C180–Ru82": 2.36}, "height_of_its_Ru_above_the_undisturbed_layer's_highest_heavy_atom_Å": 1.1, "bonded_neighbours_Å": {"Ru82": "H187 1.67, C180 2.36, 9 Ru at 2.63 to 2.78", "Ru86": "9 Ru at 2.54 to 2.76", "C180": "H188 1.09, H189 1.11, C179 1.53, Ru82 2.36", "H187": "Ru82 1.67"}, "bader_charges_e": {"Ru82": 0.06, "Ru86": 0.01, "C180": -0.16, "H187": -0.04}, "work_function_eV": 2.76, "dipole_e_Å": 2.07}, {"state": "the products on the surface", "energy_eV": -0.17, "lengths_Å": {"C180–H187": 3.83, "H187–Ru86": 4.29, "C180–Ru82": 2.2}, "height_of_its_Ru_above_the_undisturbed_layer's_highest_heavy_atom_Å": 0.7, "bonded_neighbours_Å": {"Ru82": "C180 2.20, 9 Ru at 2.57 to 2.78", "Ru86": "H189 1.93, C180 2.41, 9 Ru at 2.58 to 2.73", "C180": "H188 1.11, H189 1.15, C179 1.54, Ru82 2.20, Ru86 2.41", "H187": "Ru83 1.86, Ru88 1.87, Ru87 1.93"}, "bader_charges_e": {"Ru82": 0.12, "Ru86": 0.07, "C180": -0.26, "H187": -0.31}, "work_function_eV": 2.82, "dipole_e_Å": 2.02}], "positions_Å": {"the reaction's top": "Ru82 8.13 3.14 12.40; Ru86 9.46 5.46 12.28; Ru176 9.32 3.43 18.93; C177 9.59 4.93 17.33; C178 8.34 4.29 17.11; C179 7.80 3.68 15.84; C180 8.64 3.89 14.57; C181 7.55 4.50 18.29; C182 8.29 5.31 19.20; C183 9.56 5.57 18.61; H184 10.41 4.96 16.63; H185 7.64 2.61 15.97; H186 6.81 4.12 15.69; H187 7.41 3.92 13.68; H188 9.56 3.30 14.61; H189 8.94 4.95 14.50; H190 6.53 4.17 18.42; H191 7.95 5.67 20.16; H192 10.36 6.16 19.04; C193 9.78 2.58 20.87; C194 8.79 1.77 20.23; C195 7.42 1.44 20.73; C196 6.77 2.55 21.56; C197 9.38 1.24 19.04; C198 10.72 1.73 18.94; C199 10.96 2.56 20.08; H200 9.65 3.12 21.80; H201 6.78 1.20 19.88; H202 7.47 0.53 21.34; H203 6.69 3.46 20.97; H204 7.35 2.77 22.45; H205 5.77 2.26 21.88; H206 8.89 0.61 18.32; H207 11.42 1.50 18.16; H208 11.89 3.07 20.31"}, "notes_on_the_results": {"doubts": ["Its saddle wasn't followed down to the reactants and the products."]}}, {"sort": "an attack at the O that anchors the inhibitor, with a ligand going to the face's Ru", "equation": "[C₆H₁₅O₃Si]* + Ru(EtCp)₂ → EtCp* + [C₆H₁₅O₃Si]Ru(EtCp)*", "outcome": "DFT converged a saddle, which in the learned potential leads from the whole precursor to the products.", "doubts": ["Its way in between the inhibitors wasn't followed all the way from the gas, and may have a higher point."], "values": [{"quantity": "energy of the saddle, from the layer and the gas apart", "eV": {"r²SCAN+rVV10": 3.05, "optB88-vdW": 2.98, "rev-vdW-DF2": 3.29}, "agreement": "The slab's 3 methods with dispersion agree on the sign, and span 0.31 eV, or 10% of r²SCAN+rVV10's value."}, {"quantity": "barrier, from the bound precursor to the saddle", "eV": {"r²SCAN+rVV10": 3.91, "optB88-vdW": 4.06, "rev-vdW-DF2": 4.04}, "agreement": "The slab's 3 methods with dispersion span 0.15 eV, or 4% of r²SCAN+rVV10's value."}, {"quantity": "reaction energy with all the products on the surface, from the layer and the gas apart", "eV": {"r²SCAN+rVV10": 2.03, "optB88-vdW": 1.97, "rev-vdW-DF2": 2.2}, "agreement": "The slab's 3 methods with dispersion agree on the sign, and span 0.23 eV, or 11% of r²SCAN+rVV10's value."}], "states": [{"state": "the reaction's top", "energy_eV": 3.05, "lengths_Å": {"Ru176–O147": 2.22, "Ru176–C177": 4.73, "Ru176–C178": 4.7, "Ru176–C181": 4.3, "Ru176–C182": 4.0, "Ru176–C183": 4.24, "C177–Ru84": 2.24}, "height_of_its_Ru_above_the_undisturbed_layer's_highest_heavy_atom_Å": -0.1, "bonded_neighbours_Å": {"Ru84": "C177 2.24, C183 2.43, 9 Ru at 2.57 to 2.74", "O147": "C146 1.44, Si126 1.69, Ru176 2.22", "Ru176": "H144 1.97, C197 2.11, C198 2.11, C199 2.12, C193 2.12, C194 2.14, C141 2.50, O147 2.22", "C177": "H184 1.10, C178 1.43, C183 1.46, Ru84 2.24", "C178": "C181 1.38, C177 1.43, C179 1.49", "C181": "H190 1.08, C178 1.38, C182 1.43", "C182": "H191 1.08, C181 1.43, C183 1.44", "C183": "H192 1.15, C182 1.44, C177 1.46, Ru85 2.20, Ru84 2.43, Ru80 2.51"}, "bader_charges_e": {"Ru84": 0.11, "O147": -1.37, "Ru176": 0.7, "C177": -0.16, "C178": -0.04, "C181": -0.06, "C182": -0.14, "C183": -0.23}, "moments_muB": {"cell": 0.35, "Ru84": 0.0, "O147": 0.01, "Ru176": 0.25, "C177": 0.0, "C178": 0.0, "C181": 0.0, "C182": 0.0, "C183": 0.0}, "work_function_eV": 2.46, "dipole_e_Å": 2.33}, {"state": "the products on the surface", "energy_eV": 2.03, "lengths_Å": {"Ru176–O147": 2.15, "Ru176–C177": 5.43, "Ru176–C178": 6.42, "Ru176–C181": 6.9, "Ru176–C182": 6.28, "Ru176–C183": 5.29, "C177–Ru84": 2.78}, "height_of_its_Ru_above_the_undisturbed_layer's_highest_heavy_atom_Å": 0.8, "bonded_neighbours_Å": {"Ru84": "C178 2.17, C181 2.33, 9 Ru at 2.60 to 2.73", "O147": "C146 1.43, Si126 1.71, Ru176 2.15", "Ru176": "O137 2.09, O147 2.15, C194 2.12, C197 2.12, C198 2.12, C193 2.12, C199 2.12", "C177": "H184 1.08, C183 1.44, C178 1.48, Ru85 2.25", "C178": "C181 1.44, C177 1.48, C179 1.52, Ru84 2.17", "C181": "H190 1.09, C178 1.44, C182 1.46, Ru84 2.33", "C182": "H191 1.08, C181 1.46, C183 1.47, Ru80 2.14", "C183": "H192 1.08, C177 1.44, C182 1.47, Ru85 2.22"}, "bader_charges_e": {"Ru84": 0.1, "O147": -1.39, "Ru176": 0.73, "C177": -0.16, "C178": -0.11, "C181": -0.16, "C182": -0.14, "C183": -0.15}, "work_function_eV": 2.48, "dipole_e_Å": 2.31}]}], "not_searched": ["The clean face's reaction Ru(EtCp)₂ → Ru(EtCp)* + EtCp* wasn't searched here."], "rates": {"celsius": [150, 250, 350], "gas_pressure_Pa": 10, "log10_collisions_with_a_site_per_second": [4.2, 4.1, 4.1], "the_whole_molecule": {"vibrations": "estimated", "entropy_of_adsorption_J_per_mol_K_at_250_C_and_1_bar": -198, "desorption": {"log10_prefactor_per_second_at_250_C": 18.2, "arrhenius_activation_energy_eV_at_250_C": {"r²SCAN+rVV10": 0.74, "rev-vdW-DF2": 0.64, "optB88-vdW": 0.97}, "log10_rate_constant_per_second": {"r²SCAN+rVV10": [9.4, 11.1, 12.2], "rev-vdW-DF2": [10.6, 12.1, 13.1], "optB88-vdW": [6.7, 8.9, 10.4], "spread": [3.9, 3.2, 2.7]}}, "log10_share_of_sites_taken_if_it_did_not_react": {"r²SCAN+rVV10": [-5.2, -7.0, -8.1], "rev-vdW-DF2": [-6.4, -7.9, -9.0], "optB88-vdW": [-2.5, -4.8, -6.3], "spread": [3.9, 3.1, 2.7]}}, "reactions": [{"equation": "Ru(EtCp)₂ → C₁₄H₁₇Ru* + H*, by C–H scission", "note": "By r²SCAN+rVV10 at 250 °C its H could return within a second, so its rate holds only if that H is carried off.", "vibrations": "estimated", "over_its_transition_state_from_the_bound_molecule": {"log10_prefactor_per_second_at_250_C": 12.6, "arrhenius_activation_energy_eV_at_250_C": {"r²SCAN+rVV10": 1.69, "rev-vdW-DF2": 1.91, "optB88-vdW": 2.14}, "log10_rate_constant_per_second": {"r²SCAN+rVV10": [-7.5, -3.7, -1.1], "rev-vdW-DF2": [-10.2, -5.8, -2.9], "optB88-vdW": [-12.9, -8.0, -4.7], "spread": [5.4, 4.3, 3.6]}}, "log10_reverse_rate_constant_per_second": {"r²SCAN+rVV10": [-0.9, 1.8, 3.6], "rev-vdW-DF2": [-0.2, 2.3, 4.1], "optB88-vdW": [-1.1, 1.7, 3.5], "spread": [0.9, 0.6, 0.6]}, "log10_chance_that_a_colliding_molecule_reacts_before_it_leaves": {"r²SCAN+rVV10": [-16.9, -14.8, -13.3], "rev-vdW-DF2": [-20.8, -17.9, -15.9], "optB88-vdW": [-19.5, -16.9, -15.1], "spread": [3.9, 3.1, 2.6]}, "log10_rate_per_site_per_second_if_it_were_the_only_reaction": {"r²SCAN+rVV10": [-12.7, -10.6, -9.2], "rev-vdW-DF2": [-16.6, -13.8, -11.8], "optB88-vdW": [-15.4, -12.8, -11.0], "spread": [3.9, 3.2, 2.6]}}, {"equation": "[C₆H₁₅O₃Si]* + Ru(EtCp)₂ → EtCp* + [C₆H₁₅O₃Si]Ru(EtCp)*, where the inhibitor's group is in square brackets", "note": "By r²SCAN+rVV10 at 150 °C its product mostly falls back, so its rate rests on the assumed further step, and would be higher if that is quicker.", "vibrations": "estimated", "over_its_transition_state_from_the_bound_molecule": {"log10_prefactor_per_second_at_250_C": 12.1, "log10_rate_constant_per_second": {"r²SCAN+rVV10": [-33.1, -24.5, -18.6], "rev-vdW-DF2": [-34.7, -25.8, -19.7], "optB88-vdW": [-35.0, -26.0, -19.9], "spread": [1.9, 1.5, 1.3]}}, "log10_rate_per_site_per_second_if_it_were_the_only_reaction": {"r²SCAN+rVV10": [-39.5, -34.9, -31.7], "rev-vdW-DF2": [-41.7, -36.5, -33.1], "optB88-vdW": [-38.8, -34.3, -31.2], "spread": [2.9, 2.2, 1.9]}}]}}, "on_the_layer_with_one_molecule_missing": {"the_layer_alone": {"room_above_the_roomiest_site_Å": 4.0, "work_function_eV": 3.21, "dipole_e_Å": 1.7}, "binding": {"value": {"quantity": "adsorption energy of the whole precursor, which is negative where it binds", "eV": {"r²SCAN+rVV10": -1.17, "optB88-vdW": -1.13, "rev-vdW-DF2": -0.83}, "agreement": "The slab's 3 methods with dispersion agree on the sign, and span 0.34 eV, or 29% of r²SCAN+rVV10's value."}, "held_by": "bonding of its Ru to the face's Ru, bonding of its H to the face's Ru and bonding of its C to the face's Ru", "shortest_distances_Å": {"its Ru to the face's Ru": 2.51}, "height_of_its_Ru_above_the_undisturbed_layer's_highest_heavy_atom_Å": -3.2, "bader_charge_of_the_bound_molecule_e": -0.33}, "reactions": [{"sort": "scission of one of its C–H bonds", "equation": "Ru(EtCp)₂ → C₁₄H₁₇Ru* + H*, by C–H scission", "outcome": "DFT converged a saddle, which in the learned potential leads from the whole precursor to the products. On the way in between the inhibitors, the potential found no hump that lay above both its own top of the reaction and a level 1.1 eV under the gas.", "values": [{"quantity": "energy of the saddle, from the layer and the gas apart", "eV": {"r²SCAN+rVV10": -1.17, "optB88-vdW": -1.1, "rev-vdW-DF2": -0.83}, "agreement": "The slab's 3 methods with dispersion agree on the sign, and span 0.34 eV, or 29% of r²SCAN+rVV10's value."}, {"quantity": "barrier, from the bound precursor to the saddle", "eV": {"r²SCAN+rVV10": 0.0, "optB88-vdW": 0.03, "rev-vdW-DF2": 0.01}, "agreement": "The slab's 3 methods with dispersion span 0.03 eV."}, {"quantity": "that top less the same reaction's on the clean face, each from its own reactants apart, in its own cell and at its own best site, which needn't be the same one", "eV": {"r²SCAN+rVV10": 1.78, "optB88-vdW": 1.3, "rev-vdW-DF2": 1.69}, "agreement": "The slab's 3 methods with dispersion agree on the sign, and span 0.48 eV, or 27% of r²SCAN+rVV10's value."}, {"quantity": "reaction energy with all the products on the surface, from the layer and the gas apart", "eV": {"r²SCAN+rVV10": -1.94, "optB88-vdW": -1.8, "rev-vdW-DF2": -1.52}, "agreement": "The slab's 3 methods with dispersion agree on the sign, and span 0.42 eV, or 22% of r²SCAN+rVV10's value."}], "states": [{"state": "the reaction's top", "energy_eV": -1.17, "lengths_Å": {"C152–H159": 1.37, "H159–Ru96": 1.74, "C152–Ru96": 2.2}, "height_of_its_Ru_above_the_undisturbed_layer's_highest_heavy_atom_Å": -3.2, "bonded_neighbours_Å": {"Ru96": "H159 1.74, C152 2.20, 10 Ru at 2.66 to 2.77", "C152": "H159 1.37, C158 1.48, C153 1.49, Ru151 2.15, Ru96 2.20", "H159": "C152 1.37, Ru96 1.74"}, "bader_charges_e": {"Ru96": 0.07, "C152": -0.32, "H159": -0.03}, "work_function_eV": 3.1, "dipole_e_Å": 1.78}, {"state": "the products on the surface", "energy_eV": -1.94, "lengths_Å": {"C152–H159": 5.44, "H159–Ru96": 5.59, "C152–Ru96": 2.09}, "height_of_its_Ru_above_the_undisturbed_layer's_highest_heavy_atom_Å": -3.2, "bonded_neighbours_Å": {"Ru96": "C152 2.09, 10 Ru at 2.64 to 2.79", "C152": "C158 1.47, C153 1.48, Ru96 2.09, Ru151 2.13", "H159": "Ru84 1.84, Ru79 1.88, Ru83 1.97"}, "bader_charges_e": {"Ru96": 0.11, "C152": -0.34, "H159": -0.3}, "work_function_eV": 3.17, "dipole_e_Å": 1.71}], "positions_Å": {"the reaction's top": "Ru96 6.76 10.09 12.51; Ru151 6.61 8.21 14.38; C152 6.63 10.34 14.69; C153 7.69 10.61 15.71; C154 9.14 10.39 15.48; C155 10.04 10.89 16.59; C156 7.07 11.08 16.84; C157 5.66 11.21 16.61; C158 5.38 10.80 15.34; H159 6.92 11.30 13.76; H160 9.43 10.91 14.54; H161 9.34 9.33 15.28; H162 9.87 10.36 17.53; H163 11.09 10.75 16.32; H164 9.89 11.96 16.78; H165 7.57 11.32 17.77; H166 4.93 11.56 17.33; H167 4.41 10.78 14.85; C168 7.31 7.71 16.52; C169 7.54 6.55 15.73; C170 8.83 5.83 15.65; C171 9.04 4.94 16.88; C172 6.27 6.10 15.25; C173 5.27 7.01 15.72; C174 5.92 7.99 16.51; H175 8.07 8.28 17.03; H176 9.64 6.55 15.56; H177 8.85 5.21 14.74; H178 9.03 5.53 17.80; H179 8.25 4.19 16.96; H180 10.00 4.42 16.82; H181 6.10 5.19 14.68; H182 4.22 6.97 15.51; H183 5.44 8.83 16.99"}}], "not_searched": ["No further reaction was searched, since in the learned potential the precursor reacts freely with the face itself."], "rates": {"celsius": [150, 250, 350], "gas_pressure_Pa": 10, "log10_collisions_with_a_site_per_second": [4.2, 4.1, 4.1], "the_whole_molecule": {"vibrations": "estimated", "entropy_of_adsorption_J_per_mol_K_at_250_C_and_1_bar": -198, "desorption": {"log10_prefactor_per_second_at_250_C": 18.3, "arrhenius_activation_energy_eV_at_250_C": {"r²SCAN+rVV10": 1.22, "rev-vdW-DF2": 0.88, "optB88-vdW": 1.18}, "log10_rate_constant_per_second": {"r²SCAN+rVV10": [3.7, 6.5, 8.4], "rev-vdW-DF2": [7.7, 9.7, 11.1], "optB88-vdW": [4.2, 6.9, 8.7], "spread": [4.0, 3.2, 2.7]}}, "log10_share_of_sites_taken_if_it_did_not_react": {"r²SCAN+rVV10": [-0.1, -2.4, -4.3], "rev-vdW-DF2": [-3.5, -5.6, -7.0], "optB88-vdW": [-0.3, -2.8, -4.6], "spread": [3.4, 3.2, 2.7]}}, "reactions": [{"equation": "Ru(EtCp)₂ → C₁₄H₁₇Ru* + H*, by C–H scission", "note": "By r²SCAN+rVV10 at 350 °C its H could return within a second, so its rate holds only if that H is carried off.", "vibrations": "estimated", "over_its_transition_state_from_the_bound_molecule": {"log10_rate_constant_per_second": {"r²SCAN+rVV10": ["at once", "at once", "at once"], "rev-vdW-DF2": ["at once", "at once", "at once"], "optB88-vdW": ["at once", "at once", 13.1]}}, "log10_reverse_rate_constant_per_second": {"r²SCAN+rVV10": [4.2, 5.9, 7.0], "rev-vdW-DF2": [5.1, 6.7, 7.7], "optB88-vdW": [5.1, 6.6, 7.7], "spread": [0.9, 0.8, 0.7]}, "log10_chance_that_a_colliding_molecule_reacts_before_it_leaves": {"r²SCAN+rVV10": [0.0, 0.0, 0.0], "rev-vdW-DF2": [0.0, 0.0, 0.0], "optB88-vdW": [0.0, 0.0, 0.0], "spread": [0.0, 0.0, 0.0]}, "log10_rate_per_site_per_second": {"r²SCAN+rVV10": [4.2, 4.1, 4.1], "rev-vdW-DF2": [4.2, 4.1, 4.1], "optB88-vdW": [4.2, 4.1, 4.1], "spread": [0.0, 0.0, 0.0]}}]}}, "run_times": ["annealing of the layer with the learned potential PET-MAD and D3(BJ), 2 runs (150 to 175 atoms): 318 to 450 s each on 16 vCPUs (AMD EPYC, Intel Xeon).", "search for the precursor's poses on the layer with the learned potential PET-MAD and D3(BJ), 2 runs (183 to 208 atoms): 889 to 989 s each on 16 vCPUs (AMD EPYC).", "search for the precursor's reaction in the layer with the learned potential PET-MAD and D3(BJ), 3 runs (183 to 208 atoms): 2,034 to 2,997 s each on 16 vCPUs (AMD EPYC).", "r²SCAN+rVV10 relaxation of a molecule in the DFT code, with the learned potential PET-MAD choosing the steps, 2 runs (33 atoms): 48 to 336 s each on 16 vCPUs (AMD EPYC).", "r²SCAN+rVV10 single point of a molecule in the DFT code, with a search for lower electronic states (33 atoms): 36 s on 16 vCPUs (AMD EPYC).", "r²SCAN+rVV10 relaxation, with the learned potential PET-MAD choosing the steps, 16 runs (150 to 208 atoms): 123 to 1,784 s each on 16 vCPUs (AMD EPYC, Intel Xeon).", "anneals by molecular dynamics, and relaxations with a learned potential, and not DFT, 8 runs (183 to 208 atoms): 73 to 305 s each on one shared H100.", "a run of the DFT code that needed more memory, 3 runs (150 to 208 atoms): 824 to 1,642 s each on 16 vCPUs (AMD EPYC, Intel Xeon).", "r²SCAN+rVV10 single point, with a search for lower electronic states, 2 runs (208 atoms): 1,435 to 2,196 s each on 32 vCPUs (Intel Xeon).", "r²SCAN+rVV10 single point, with a search for lower electronic states, 8 runs (150 to 208 atoms): 1,640 to 7,047 s each on 16 vCPUs (AMD EPYC, Intel Xeon).", "r²SCAN+rVV10 search for a saddle in the DFT code, with the learned potential PET-MAD choosing the steps, 5 runs (183 to 208 atoms): 489 to 3,173 s each on 16 vCPUs (AMD EPYC, Intel Xeon).", "rev-vdW-DF2 single point, with a search for lower electronic states, 9 runs (150 to 208 atoms): 874 to 3,424 s each on 16 vCPUs (AMD EPYC, Intel Xeon).", "optB88-vdW single point, with a search for lower electronic states, 8 runs (175 to 208 atoms): 791 to 3,349 s each on 16 vCPUs (AMD EPYC, Intel Xeon).", "rev-vdW-DF2 single point of a molecule in the DFT code, with a search for lower electronic states (33 atoms): 32 s on 16 vCPUs (AMD EPYC).", "optB88-vdW single point of a molecule in the DFT code, with a search for lower electronic states (33 atoms): 22 s on 16 vCPUs (AMD EPYC).", "rev-vdW-DF2 single point, with a search for lower electronic states (208 atoms): 2,759 s on 32 vCPUs (Intel Xeon).", "optB88-vdW single point, with a search for lower electronic states, 2 runs (150 to 208 atoms): 570 to 1,528 s each on 32 vCPUs (AMD EPYC, Intel Xeon)."]}